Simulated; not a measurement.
{"material": "amorphous SiO₂/largely crystalline HfO₂ with an oxide layer of 50% Ce and 50% Gd, at 10.9×10¹⁴ cations/cm²", "family": "thinner and thicker dipole layers between amorphous silica and largely crystalline hafnia", "design": {"dopant": "Ce", "codopant": "Gd", "share": 50, "cations": 12}, "added_cations_1e14_per_cm2": {"Ce": 5.44, "Gd": 5.44}, "method": "Learned potentials made this structure. NEP89 quenched the two films, and PET-MAD relaxed them, and then, with every mass set to 25 u, melted the middle of the stack at 5000 K, held it at 3200 K for 4.5 ps, cooled it to 1400 K in 9 ps and then to 100 K, and relaxed it. r²SCAN in VASP at 420 eV (PAW, Γ point, dipole correction) then relaxed it for up to 12 steps, towards 0.12 eV/Å. Atoms tagged 0 stayed where the potentials put them, and those tagged 2 moved as one body. A threshold shift is the vacuum step of a blank, which is the same stack with a layer of HfO₂, less this stack's. The learned potential is poor for open 4f shells, so it melted Y in place of Gd, and only the DFT relaxation tells the two apart. There Gd is trivalent, with its 4f electrons held in the core, so their levels are left out of the gap. Our DFT code has no PAW file of Eu, Gd or Yb with 4f in the core, so VASP calculated these cells. The undoped ones are our DFT code's. The blank's layer has as many cations as this one. What HSE06 adds to the blank is taken from a blank with eight. No cell was tested for whether bonds still join the silica to the hafnia.", "check_against_measurements": "At this dose the method failed its check. With La, Al and Y, mean shifts from the blank were 0.37 V off, where predicting no shift gives 0.29, though the three came out in the measured order. From the stack with no layer, which wasn't the check's zero, they were 0.20 V off. The measured values were interpolated or scaled from other doses, and the other elements and quantities are unchecked at this one. No measured shift was compared for Ce. Measured with Gd alone, in other stacks: about −0.35 V from a cap of unknown dose, though +0.11 V without the gate's silicon overlayer (Caraveo-Frescas et al., Applied Physics Letters, 2012).", "limits": "There is no silicon channel, gate metal or fixed charge, and the layer was put at the interface by hand. The potentials have no explicit long-range electrostatics. PET-MAD's energies favour large dipoles more than r²SCAN's do, so it probably exaggerates differences between layers. The slab's free faces can set its gap. The melt's height is fixed by an assumed volume for each oxide, which the added thickness mostly repeats.", "note": "This is one small glass. Its step scatters from glass to glass by 0.6 to 1.2 V, depending on the layer, so only the mean of many is a prediction. A state's shares are of its weight inside VASP's PAW spheres, and another division would give other shares.", "zero_of_the_shifts": "The blank only adds HfO₂ to HfO₂, which should shift nothing, yet its vacuum step lies 0.41 ± 0.05 V from that of the stack with no layer, for an unknown cause. So the zero of these shifts is unsure by about that much, and those from the blank were mostly more negative than the measured ones.", "threshold_shift_of_all_cells_V": {"mean": -0.702, "standard_error": 0.07, "cells": 125, "mean_from_the_stack_with_no_layer": -0.285}, "r2SCAN": {"vacuum_step_hafnia_less_silica_eV": -1.175, "slab_gap_eV": 1.343, "highest_filled_state_shares": {"O": 0.95, "Si": 0.0, "Hf": 0.05, "Ce": 0.0, "Gd": 0.0}, "lowest_empty_state_shares": {"O": 0.02, "Si": 0.0, "Hf": 0.0, "Ce": 0.98, "Gd": 0.0}, "threshold_shift_V": -0.263, "largest_force_left_eV_per_angstrom": 0.493, "dopants": {"Ce": {"effective_coordination_number": 5.23, "oxygen_bond_angstrom": 2.232, "share_of_its_oxygens_on_Si": 0.22, "share_of_its_oxygens_on_Hf": 0.59}, "Gd": {"effective_coordination_number": 5.93, "oxygen_bond_angstrom": 2.29, "share_of_its_oxygens_on_Si": 0.27, "share_of_its_oxygens_on_Hf": 0.6}}, "Si_O_Si_bridges": 43, "oxygens_on_one_Si": 10, "O_O_bonds": 0}, "structure_from_the_learned_potentials": {"cell_angstrom": [10.5, 10.5, 31.0], "elements": "O Si Si O O Si Si O O Si O O O O O O Si Si O O O O O Si O O O O O Si O O Si Si Si O O O O O Si O Si O O Si O Si O O O O O O Si Si Si O Si O Si O O O O O Si Si Si O O O O O Hf O O O O O Hf O Hf O Hf O O O O Hf O O O O O Hf O Hf Hf O Hf O O Hf Hf O O O O Hf O O Hf O O Hf Hf O Hf Hf O Hf Hf O O O Hf O O O O Hf O Hf O O Hf Hf O O O O O O O O O O O O O Ce O Gd O O O Ce Ce Gd O O O O Gd O O O Gd Ce O Gd Gd O O Ce Ce", "tags": "100010010110110111110011000011111010011100101100100110011100101100100111222212212121221211222221122221211212112212211212111111212112211222111111111111111111111111111111111111111", "positions_angstrom": [[1.594, 2.203, 10.943], [0.858, 0.258, 6.666], [0.683, 7.931, 6.318], [0.767, 7.976, 7.948], [4.681, 2.251, 11.884], [5.648, 7.048, 6.573], [1.409, 3.101, 6.731], [8.597, 3.774, 13.424], [6.904, 7.275, 5.521], [3.065, 7.994, 10.864], [2.099, 0.584, 12.999], [8.52, 2.298, 8.194], [4.682, 10.394, 10.889], [8.029, 6.232, 13.631], [2.857, 6.079, 8.038], [2.998, 8.574, 12.406], [9.754, 5.978, 10.208], [4.917, 1.444, 10.51], [9.593, 5.162, 11.6], [2.177, 8.978, 9.988], [10.346, 3.455, 6.473], [1.143, 9.414, 5.784], [2.005, 3.057, 13.514], [9.754, 8.981, 11.275], [4.306, 6.373, 5.917], [8.108, 4.556, 6.972], [7.948, 8.412, 7.605], [8.141, 2.042, 5.72], [5.977, 8.836, 12.498], [7.603, 2.568, 9.547], [8.489, 2.628, 10.905], [0.546, 5.427, 9.374], [8.124, 7.3, 14.893], [8.178, 8.204, 5.984], [5.618, 9.073, 10.935], [1.36, 10.481, 8.189], [1.685, 6.778, 5.79], [3.776, 1.852, 9.429], [6.611, 9.229, 9.65], [4.618, 7.85, 10.502], [8.206, 0.493, 6.274], [6.148, 6.028, 7.721], [8.659, 2.393, 12.522], [6.993, 0.261, 7.369], [1.949, 8.913, 14.626], [1.795, 9.471, 13.128], [1.627, 2.932, 8.318], [8.802, 3.104, 6.797], [10.148, 9.74, 9.888], [5.395, 8.51, 7.302], [6.852, 3.969, 9.223], [8.425, 9.447, 11.932], [2.403, 6.558, 10.725], [9.749, 0.4, 6.788], [2.838, 5.842, 6.444], [2.465, 2.748, 9.684], [9.306, 5.228, 13.199], [5.439, 3.465, 14.287], [6.639, 9.308, 8.037], [1.596, 1.596, 6.098], [1.287, 1.983, 12.518], [2.412, 4.269, 6.158], [2.625, 10.12, 19.794], [6.383, 1.548, 9.831], [9.667, 7.594, 5.795], [8.064, 9.692, 5.279], [2.173, 5.583, 9.461], [0.899, 9.18, 9.039], [7.376, 5.182, 8.289], [8.477, 5.942, 9.213], [10.198, 1.818, 12.727], [2.924, 4.262, 9.986], [4.63, 6.534, 23.909], [4.3, 8.284, 25.72], [3.151, 10.034, 25.294], [7.108, 4.784, 25.674], [7.977, 6.604, 20.206], [9.553, 8.287, 25.717], [7.151, 10.038, 23.715], [10.344, 1.24, 18.234], [0.487, 1.284, 24.188], [0.197, 8.254, 22.08], [5.744, 4.783, 24.196], [8.37, 6.333, 16.164], [3.154, 3.034, 25.292], [1.856, 4.79, 25.67], [5.384, 1.282, 21.92], [7.157, 6.528, 23.713], [5.317, 9.83, 20.041], [9.374, 9.854, 21.744], [4.627, 3.034, 23.901], [4.626, 10.037, 23.91], [9.878, 6.538, 23.904], [1.855, 1.284, 25.66], [9.552, 4.79, 25.721], [3.903, 9.989, 21.475], [7.804, 4.595, 18.608], [8.407, 6.534, 25.297], [5.742, 1.286, 24.199], [9.55, 1.28, 25.716], [8.405, 3.035, 25.302], [2.745, 2.91, 19.607], [1.902, 3.038, 23.708], [3.882, 3.149, 21.46], [6.816, 4.768, 20.338], [7.157, 3.035, 23.716], [2.987, 8.122, 21.409], [9.878, 3.038, 23.912], [10.266, 1.287, 22.002], [3.705, 6.19, 17.01], [9.871, 10.034, 23.899], [7.111, 8.284, 25.666], [1.781, 3.892, 15.449], [1.902, 10.031, 23.707], [1.906, 6.534, 23.708], [9.449, 3.22, 21.689], [9.452, 6.503, 21.706], [4.296, 1.289, 25.72], [6.743, 8.295, 20.474], [3.154, 6.533, 25.295], [2.911, 4.978, 21.085], [6.397, 1.267, 20.173], [4.159, 6.501, 21.702], [7.753, 10.393, 16.452], [0.139, 4.816, 22.176], [2.244, 5.96, 15.644], [0.492, 4.788, 24.193], [5.402, 8.309, 22.113], [1.858, 8.286, 25.664], [7.855, 10.341, 20.417], [8.178, 4.805, 21.822], [8.405, 10.034, 25.296], [7.108, 1.288, 25.675], [1.566, 4.802, 19.264], [5.478, 6.522, 20.189], [4.298, 4.78, 25.715], [0.491, 8.288, 24.189], [5.74, 8.286, 24.196], [0.142, 6.386, 20.049], [5.165, 10.313, 14.862], [7.399, 8.504, 18.46], [8.193, 8.256, 21.919], [2.595, 6.575, 18.712], [4.334, 8.146, 16.741], [3.311, 2.521, 15.807], [7.856, 2.643, 20.503], [0.043, 5.576, 14.163], [7.633, 3.114, 16.281], [5.305, 3.222, 19.986], [2.886, 1.34, 21.683], [4.807, 6.228, 14.948], [4.567, 8.149, 14.379], [0.19, 3.003, 15.975], [1.468, 8.17, 19.816], [5.315, 4.711, 22.1], [0.028, 4.951, 17.87], [5.17, 4.827, 17.235], [1.256, 1.252, 20.007], [4.29, 1.834, 13.928], [8.999, 6.488, 18.29], [9.259, 8.41, 14.666], [9.947, 7.465, 10.744], [5.724, 1.222, 18.231], [10.471, 8.149, 17.58], [0.581, 7.404, 15.496], [2.54, 4.306, 17.501], [6.753, 8.141, 15.067], [10.408, 9.778, 20.026], [4.277, 2.937, 17.859], [9.331, 3.127, 17.632], [0.434, 9.164, 12.392], [9.224, 9.872, 18.051], [7.558, 9.962, 13.808], [0.123, 3.317, 20.03], [7.538, 1.461, 13.149], [5.942, 9.74, 17.108], [6.644, 4.637, 15.443]]}, "structure_after_r2SCAN": {"cell_angstrom": [10.5, 10.5, 31.0], "elements": "O Si Si O O Si Si O O Si O O O O O O Si Si O O O O O Si O O O O O Si O O Si Si Si O O O O O Si O Si O O Si O Si O O O O O O Si Si Si O Si O Si O O O O O Si Si Si O O O O O Hf O O O O O Hf O Hf O Hf O O O O Hf O O O O O Hf O Hf Hf O Hf O O Hf Hf O O O O Hf O O Hf O O Hf Hf O Hf Hf O Hf Hf O O O Hf O O O O Hf O Hf O O Hf Hf O O O O O O O O O O O O O Ce O Gd O O O Ce Ce Gd O O O O Gd O O O Gd Ce O Gd Gd O O Ce Ce", "tags": "100010010110110111110011000011111010011100101100100110011100101100100111222212212121221211222221122221211212112212211212111111212112211222111111111111111111111111111111111111111", "positions_angstrom": [[1.472, 2.103, 10.817], [0.858, 0.258, 6.666], [0.683, 7.931, 6.318], [0.767, 7.976, 7.948], [4.672, 2.308, 11.966], [5.648, 7.048, 6.573], [1.409, 3.101, 6.731], [8.578, 3.648, 13.243], [6.904, 7.275, 5.521], [3.112, 7.933, 10.737], [2.005, 0.377, 12.752], [8.52, 2.298, 8.194], [4.841, 10.415, 11.156], [8.4, 6.226, 13.298], [2.857, 6.079, 8.038], [3.102, 8.444, 12.299], [9.825, 5.851, 10.13], [4.937, 1.456, 10.623], [9.85, 4.926, 11.466], [2.2, 8.953, 9.952], [10.346, 3.455, 6.473], [1.143, 9.414, 5.784], [1.952, 2.869, 13.341], [9.811, 8.792, 11.343], [4.306, 6.373, 5.917], [8.108, 4.556, 6.972], [7.948, 8.412, 7.605], [8.141, 2.042, 5.72], [6.047, 8.508, 12.382], [7.572, 2.55, 9.51], [8.515, 2.554, 10.813], [0.601, 5.38, 9.247], [8.234, 7.007, 14.738], [8.178, 8.204, 5.984], [5.66, 9.027, 10.909], [1.36, 10.481, 8.189], [1.685, 6.778, 5.79], [3.757, 1.722, 9.53], [6.64, 9.297, 9.646], [4.64, 7.904, 10.291], [8.206, 0.493, 6.274], [6.148, 6.028, 7.721], [8.628, 2.217, 12.394], [6.993, 0.261, 7.369], [2.189, 8.822, 14.551], [1.881, 9.28, 13.048], [1.627, 2.932, 8.318], [8.802, 3.104, 6.797], [10.224, 9.673, 10.029], [5.395, 8.51, 7.302], [6.852, 3.969, 9.223], [8.52, 9.285, 12.052], [2.464, 6.49, 10.675], [9.749, 0.4, 6.788], [2.838, 5.842, 6.444], [2.458, 2.664, 9.669], [9.47, 5.002, 13.033], [5.386, 2.457, 15.039], [6.639, 9.308, 8.037], [1.596, 1.596, 6.098], [1.204, 1.817, 12.377], [2.412, 4.269, 6.158], [2.882, 9.454, 19.267], [6.341, 1.564, 9.834], [9.667, 7.594, 5.795], [8.064, 9.692, 5.279], [2.214, 5.496, 9.426], [0.899, 9.18, 9.039], [7.376, 5.182, 8.289], [8.504, 5.885, 9.21], [10.128, 1.589, 12.611], [2.947, 4.174, 9.982], [4.872, 5.878, 23.305], [4.542, 7.627, 25.116], [3.394, 9.378, 24.69], [7.351, 4.128, 25.07], [8.199, 5.976, 19.668], [9.796, 7.631, 25.114], [7.394, 9.381, 23.111], [10.69, 0.544, 17.65], [0.73, 0.628, 23.584], [0.446, 7.589, 21.471], [5.987, 4.127, 23.592], [8.26, 5.805, 15.811], [3.397, 2.377, 24.688], [2.099, 4.133, 25.066], [5.635, 0.606, 21.391], [7.4, 5.872, 23.109], [5.563, 9.153, 19.433], [9.614, 9.219, 21.166], [4.87, 2.378, 23.297], [4.868, 9.38, 23.306], [10.121, 5.881, 23.301], [2.098, 0.628, 25.056], [9.795, 4.133, 25.117], [4.16, 9.342, 20.909], [8.119, 3.926, 18.134], [8.65, 5.878, 24.694], [5.985, 0.63, 23.595], [9.793, 0.624, 25.112], [8.648, 2.379, 24.699], [2.958, 2.328, 19.082], [2.144, 2.382, 23.104], [4.108, 2.515, 20.918], [6.986, 4.178, 19.752], [7.4, 2.378, 23.112], [3.266, 7.5, 20.925], [10.12, 2.382, 23.308], [10.527, 0.638, 21.414], [3.961, 5.637, 16.688], [10.114, 9.378, 23.295], [7.354, 7.628, 25.062], [1.587, 3.557, 15.295], [2.144, 9.375, 23.103], [2.149, 5.877, 23.104], [9.679, 2.552, 21.102], [9.652, 5.821, 21.159], [4.539, 0.632, 25.116], [7.04, 7.677, 19.965], [3.397, 5.877, 24.692], [3.144, 4.326, 20.604], [6.632, 0.654, 19.679], [4.396, 5.87, 21.129], [7.829, 10.093, 16.191], [0.352, 4.142, 21.596], [2.55, 5.61, 15.249], [0.735, 4.132, 23.589], [5.683, 7.668, 21.532], [2.101, 7.63, 25.061], [8.01, 9.678, 20.0], [8.398, 4.122, 21.202], [8.648, 9.377, 24.692], [7.351, 0.632, 25.071], [1.823, 4.159, 18.796], [5.72, 5.899, 19.624], [4.541, 4.124, 25.111], [0.734, 7.632, 23.586], [5.983, 7.629, 23.592], [0.375, 5.627, 19.516], [5.189, 9.857, 14.701], [7.702, 7.909, 17.941], [8.476, 7.592, 21.392], [2.891, 5.93, 18.386], [4.461, 7.608, 16.396], [2.934, 1.87, 15.501], [8.157, 1.914, 19.89], [0.187, 5.1, 14.096], [7.851, 2.596, 15.843], [5.555, 2.584, 19.483], [3.161, 0.695, 21.099], [5.164, 5.673, 14.63], [4.705, 7.673, 14.119], [0.101, 2.33, 15.446], [1.652, 7.541, 19.356], [5.561, 4.094, 21.524], [0.415, 4.248, 17.141], [5.498, 4.392, 17.038], [1.517, 0.603, 19.412], [4.109, 1.338, 13.856], [9.31, 5.79, 17.791], [9.379, 8.137, 14.954], [9.945, 7.323, 10.709], [5.869, 0.637, 17.802], [10.903, 7.413, 17.204], [0.936, 7.067, 15.113], [2.849, 3.84, 17.016], [6.846, 7.824, 14.864], [10.57, 9.167, 19.431], [4.527, 2.362, 17.229], [9.479, 2.366, 17.2], [0.492, 8.719, 12.513], [9.54, 9.176, 17.293], [7.514, 9.881, 13.856], [0.337, 2.673, 19.429], [7.439, 1.352, 12.98], [6.054, 9.165, 16.92], [6.762, 4.072, 15.096]]}, "run_times": ["melt and quench of 2 cells with the learned potential PET-MAD, 64 runs (177 atoms): 2,506 to 5,642 s each on 4 vCPUs (AMD EPYC, Intel Xeon).", "r²SCAN relaxation in VASP, 128 runs (177 atoms): 2,319 to 20,330 s each on 16 vCPUs (AMD EPYC, Intel Xeon).", "HSE06 single point in VASP, 4 runs (177 atoms): 1,984 to 5,320 s each on 16 vCPUs (AMD EPYC)."]}